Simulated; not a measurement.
{"formula": "RbBr", "space_group": "Fm-3m", "property": "refractive index and optical absorption", "method": {"name": "r²SCAN+rVV10 by independent particles, moved to HSE06's gap, without excitons, local fields, phonons or spin–orbit coupling", "program": "dft", "known_error": "In our tests on 54 crystals with direct gaps over 1.2 eV, it missed the refractive index measured below the gap by 3% on average, while Abbe numbers were about a quarter too high, and absorption near the edge was often only half the measured."}, "notes": ["The onsets rest on HSE06's gap, which is too narrow in such halides, and leave out excitons, which lower a real edge and so take back part of that error. In our tests on five, that gap lay from 1.5 eV under the measured edge of absorption to 0.3 above it.", "The remaining notes are on the crystal's structure and ground state.", "The gap of a halide in r²SCAN+rVV10 is typically 25 to 35% too narrow, by our tests."], "caution": "Some of these results are doubtful; see the notes after them.", "values": {"refractive_index_at_long_wavelengths": 1.6, "electronic_permittivity": 2.56, "refractive_index_at_589_nm": 1.62, "abbe_number": 39, "onset_of_direct_absorption_at_1_per_μm_eV": 5.54, "onset_above_band_gap_eV": 0.01, "onset_of_direct_absorption_at_10_per_μm_eV": 6.32, "direct_absorption_at_589_nm_per_μm": 0, "efficiency_of_an_ideal_solar_cell_0.5_μm_thick_by_direct_absorption_percent": 0.0}, "measured": ["The measured optical gap is 6.6 eV, at an unstated temperature, from the lowest absorption peak, taken here to be of the form with space group Fm-3m (quoted by Onishi and Fu, arXiv:2406.06783, 2024).", "The measured electronic permittivity is 2.34 (quoted by Onishi and Fu, arXiv:2406.06783, 2024).", "The measured refractive index is 1.553, on a powder (Swanson et al., NBS Circular 539, 1957).", "A measured optical gap includes the effect of vibrations, which usually narrow it, by as much as 1 eV in the widest gaps. The exciton's binding lowers it too, and only some calculations include that. It can lie above a calculated one where the gap is indirect or forbidden, or where it is read from a Tauc plot, which depends on the kind of transition that is assumed.", "An index that is measured with visible or near-infrared light lies above its long-wavelength limit, and the more so the nearer the light is to the gap.", "Measured: electronic permittivity 2.34 (square of refractive index).", "Measured: electronic permittivity 2.3 (square of refractive index).", "Measured: electronic permittivity 2.34 (298 K).", "Measured: refractive index 1.55 (rocksalt, single crystal)."], "structure": {"cell": {"a": 6.847}, "sites": [["Rb", "4a", 0, 0, 0], ["Br", "4b", 0.5, 0.5, 0.5]], "relaxed_in": "r²SCAN+rVV10", "starting_structure": "a measured one from the Crystallography Open Database"}, "ground_state": {"method": "r²SCAN+rVV10", "program": "dft", "energy_above_hull_meV_per_atom": 0, "magnetic_order": "none"}, "notes_on_the_results": {"notes": ["Every transition is moved up by 0.67 eV, which makes the least direct gap 5.53 eV, as in HSE06. That is also its band gap.", "The transition across r²SCAN+rVV10's least direct gap, at Γ, is allowed: its Kane energy 2|p|²/m is 6.99 eV, as a mean over polarisations. That is summed over the 3 transitions within about 0.03 eV of the lowest.", "Up to 13 eV, the mean ε₂, smoothed, has peaks of 4.5 at 8.2 eV and 4.4 at 10.6 eV.", "Spin–orbit coupling, which is left out, narrows the least direct gap by 0.17 eV, and may move the onsets by as much."]}, "run_times": {"this_property": ["HSE06 single point (2 atoms, 4×4×4 k-mesh): 4 s on 16 vCPUs (AMD EPYC).", "r²SCAN+rVV10 single point with independent-particle optics, 2 runs (2 atoms, 6×6×6 k-mesh): 3 s (1 k-point for the optics, 8 empty bands) and 6 s (15 empty bands) on 4 vCPUs (AMD EPYC).", "Together these used 1.7 vCPU-minutes."]}}